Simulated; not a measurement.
{"formula": "SiB3", "space_group": "Imma", "property": "elastic stiffness", "method": {"name": "r²SCAN, from the stresses under strains of about 1% with the atoms relaxed, at 0 K", "program": "dft", "known_error": "In our tests of r²SCAN on semiconductors and insulators without moments, the bulk modulus was typically 6% from the measured one (167 crystals), and the shear modulus 4%, mostly too high (57)."}, "notes": ["The constants are the independent ones, in Voigt's notation, with x along a and y in the plane of a and b.", "The first three moduli are a polycrystal's, as Hill's means of Reuss's and Voigt's bounds, and they give the sound speeds and the Debye temperature. The hydrostatic bulk modulus is a single crystal's, in the limit of zero pressure. The minimum conductivity is Cahill's estimate of what vibrations alone would carry in the same solid fully disordered, at high temperature, and isn't the crystal's.", "An elastically stable crystal can still have unstable vibrations.", "The remaining notes are on the crystal's structure and ground state.", "The gap in r²SCAN is typically 20 to 30% too narrow, by our tests."], "values": {"bulk_modulus_GPa": 163, "shear_modulus_GPa": 139, "young_modulus_GPa": 325, "poisson_ratio": 0.17, "elastically_stable": true, "elastic_constants_GPa": {"C11": 312, "C12": 53.2, "C13": 68.5, "C22": 395, "C23": 74.7, "C33": 381, "C44": 122, "C55": 143, "C66": 136}, "density_g_per_cm3": 2.47, "hydrostatic_bulk_modulus_GPa": 162, "bulk_modulus_bounds_GPa": [162, 164], "shear_modulus_bounds_GPa": [139, 140], "universal_anisotropy_index": 0.06, "bulk_over_shear_modulus": 1.17, "young_moduli_along_x_y_z_GPa": [296, 375, 355], "linear_compressibilities_along_x_y_z_per_TPa": [2.49, 1.86, 1.81], "longitudinal_sound_speed_km_per_s": 11.9, "transverse_sound_speed_km_per_s": 7.51, "mean_sound_speed_km_per_s": 8.26, "debye_temperature_K": 1135, "minimum_lattice_thermal_conductivity_W_per_m_K": 3.2}, "measured": ["Measured: density 2.52 g/cm³ (orthorhombic).", "Measured: density 2.47 g/cm³ (orthorhombic, 298 K)."], "structure": {"cell": {"a": 8.364, "b": 12.555, "c": 6.205}, "sites": [["Si", "8h", 0, 0.1546, 0.0025], ["Si", "8i", 0.2315, 0.25, 0.5637], ["B", "8h", 0, 0.0691, 0.7287], ["B", "8h", 0, 0.0744, 0.2764], ["B", "16j", 0.1107, 0.1126, 0.5027], ["B", "16j", 0.1749, 0.0016, 0.3447]], "relaxed_in": "r²SCAN", "starting_structure": "a calculated one from the Materials Project"}, "ground_state": {"method": "r²SCAN", "program": "dft", "energy_above_hull_meV_per_atom": 0, "magnetic_order": "none"}, "run_times": {"this_property": ["r²SCAN relaxation in a fixed cell for the elastic constants, 3 runs (32 atoms, 72 k-points): from 65 s (5 steps) to 2.1 min (4 steps) on 4 vCPUs, summing to 4.5 min.", "r²SCAN relaxation in a fixed cell for the elastic constants (32 atoms, 72 k-points, 5 steps): 6 s on one H100 GPU.", "r²SCAN relaxation in a fixed cell for the elastic constants, 3 runs (32 atoms, 72 k-points): from 8 s (2 steps) to 22 s (5 steps) on 16 vCPUs (AMD EPYC), summing to 46 s.", "Together these used 30 vCPU-minutes and 6 s of an H100."]}}